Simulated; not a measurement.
{"formula": "K4ZnSi2O7", "space_group": "P-1", "property": "spin–orbit splittings at the band edges", "method": {"name": "r²SCAN with spin–orbit coupling", "program": "dft", "known_error": "In our tests on 11 semiconductors with no atom heavier than tellurium, r²SCAN's split-off energies were typically 5% under the measured ones (in Carrier and Wei, arXiv:cond-mat/0403409), while its gaps are usually too narrow, and its spin splittings have had only one test against measurement (Sakano et al., arXiv:1205.3005)."}, "notes": ["The bands, and so the gap, were made self-consistent with spin–orbit coupling, with no atom moved.", "The crystal has an inversion, which with time reversal keeps every level twofold, so no band's spins are split.", "Coordinates of k are in the reciprocal axes of the conventional cell.", "The remaining notes are on the crystal's structure and ground state.", "The gap in r²SCAN is typically 20 to 30% too narrow, by our tests."], "structure": {"cell": {"a": 6.144, "b": 6.614, "c": 6.818, "alpha": 112.2, "beta": 100.99, "gamma": 105.27}, "sites": [["K", "2i", 0.19, 0.4375, 0.783], ["K", "2i", 0.414, 0.9512, 0.7122], ["Zn", "1a", 0, 0, 0], ["Si", "2i", 0.2803, 0.4283, 0.2743], ["O", "1h", 0.5, 0.5, 0.5], ["O", "2i", 0.0295, 0.2662, 0.2811], ["O", "2i", 0.2775, 0.6625, 0.2588], ["O", "2i", 0.3228, 0.2373, 0.0599]], "relaxed_in": "r²SCAN", "starting_structure": "a calculated one from the Open Quantum Materials Database"}, "values": {"r²SCAN_gap_without_the_coupling_eV": 3.36, "r²SCAN_gap_with_the_coupling_eV": 3.35, "valence_top_at": "near k = (−0.12, 0.08, 0.46)", "conduction_bottom_at": "Γ", "valence_spin_splitting_meV": 0, "valence_spin_splitting_coefficient_α_eV_Å": 0, "conduction_spin_splitting_meV": 0, "conduction_spin_splitting_coefficient_α_eV_Å": 0}, "ground_state": {"method": "r²SCAN", "program": "dft", "energy_above_hull_meV_per_atom": 74, "magnetic_order": "none"}, "notes_on_the_results": {"notes": ["Without the coupling, neither edge is a threefold level that lies clear of the other bands, so no split-off energy is given."]}, "run_times": {"this_property": ["r²SCAN+SOC single point with band energies (14 atoms, 48 k-points, with a search for the band edges over many further k-points): 48 s on 16 vCPUs (Intel Xeon)."]}}